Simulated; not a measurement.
{"formula": "Eu5O4(SeO3)2Br3", "space_group": "C2/m", "property": "effective masses", "method": {"name": "r²SCAN without spin–orbit coupling or phonons, as the bare bands' conductivity masses, averaged over each edge's carriers at 300 K", "program": "The DFT code and BoltzTraP2 26.3.1", "known_error": "Our tests don't cover masses that fail their checks, or that are from a gap under 0.1 eV."}, "notes": ["Carrier masses, by BoltzTraP2 on the DFT code's bands in r²SCAN without spin–orbit coupling, whose gap is 0.09 eV. They are averaged over the carriers in all of a band edge's valleys at 300 K, with one relaxation time. The figures in these notes are only a guide, and aren't given as values.", "Values are capped at 50 mₑ. A heavier mass is only rough, and the interpolation's noise can make it far too light.", "The remaining notes are on the crystal's structure and ground state.", "r²SCAN puts Eu's filled 4f levels too high, which narrows the gap of a compound of divalent Eu or closes it, and its volume can be 5% too small. It also binds trivalent Eu too weakly, by about 0.6 eV for each Eu atom beyond its usual error, in our test against measurement.", "Beside the open 4f shell of trivalent Ce, Eu or Yb, the gap in r²SCAN usually opens at the 4f levels, and was 4 to 8 times too narrow in our tests on five oxides.", "r²SCAN can choose the wrong magnetic order, or give one to a crystal that really has none."], "caution": "Some of these results are doubtful; see the notes after them.", "values": {"electron_mass_mₑ": null, "hole_mass_mₑ": null}, "structure": {"cell": {"a": 12.617, "b": 5.471, "c": 10.183, "beta": 87.46}, "sites": [["Eu", "2a", 0, 0, 0], ["Eu", "4i", 0.2943, 0, 0.8949], ["Eu", "4i", 0.3889, 0, 0.2342], ["Se", "4i", 0.0805, 0, 0.3015], ["Br", "2d", 0, 0.5, 0.5], ["Br", "4i", 0.182, 0, 0.6336], ["O", "4i", 0.2086, 0, 0.2516], ["O", "8j", 0.0433, 0.2381, 0.2003], ["O", "8j", 0.1471, 0.2524, 0.9423]], "relaxed_in": "r²SCAN", "starting_structure": "a guess, made by putting other elements into another crystal's structure, and relaxing or resizing it with learned potentials"}, "ground_state": {"method": "r²SCAN", "program": "dft", "energy_above_hull_meV_per_atom": 0, "magnetic_order": "ferromagnetic", "kind_of_order_is_decided_in_this_method": false}, "notes_on_the_results": {"notes": ["Electrons, whose edge lies at Γ: 9.66 mₑ at 3° from a, 11.0 along b and 76 at 3° from the normal to the ab plane, with a harmonic mean of 14.5. Their density-of-states mass, that of one band with both spins which would hold as many carriers as all their valleys do, is 6.62 mₑ. At the edge's own wavevector, the next band of its spin lies 0.06 eV higher. Among the states within 0.1 eV of the edge, that vertical distance falls to zero. The other spin's edge lies about 3.80 eV higher.", "Holes, whose edge lies at Γ: 2.34 mₑ along b, 35.0 at 3° from [101] and 110 at 9° from [10−1], with a harmonic mean of 6.46. Their density-of-states mass, that of one band with both spins which would hold as many carriers as all their valleys do, is 5.71 mₑ. At the edge's own wavevector, the next band of its spin lies 0.07 eV lower. Among the states within 0.1 eV of the edge, that vertical distance falls to zero. The other spin's edge lies about 0.36 eV lower.", "With a gap under 0.1 eV the masses are unsure, since a slight error in the levels could close it, or change a light mass greatly.", "The remaining notes are on the crystal's structure and ground state.", "Its Eu has a moment of about 6 μB, which marks it as trivalent, or nearly so. The real trivalent ion has no moment in its ground state, since its orbital moment, which is left out here, cancels its spin. r²SCAN also puts its one empty majority-spin 4f level at or just above the Fermi level, which closes any real gap or makes it far too narrow.", "The magnetic order is undecided, since the lowest states are too close to rank with confidence."]}, "run_times": {"this_property": ["r²SCAN single point with band energies, 6 runs (20 atoms, 324 k-points, spin-polarised): from 93 s (bands at 50 k-points) to 4.2 min (bands at 160 k-points) on 16 vCPUs (Intel Xeon), summing to 15 min.", "BoltzTraP2, band interpolation and Boltzmann transport (20 atoms, 13 bands, 297 irreducible k-points): 5 s on 4 vCPUs (Intel Xeon).", "Together these used 4.0 vCPU-hours."]}}